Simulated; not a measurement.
{"reaction": "[Al(H₂O)₆]³⁺ + C₂H₃O₃⁻ ⇌ [Al(C₂H₃O₃)(H₂O)₄]²⁺ + 2 H₂O", "what": "Binding of C₂H₃O₃⁻, to give Al(III) with 1 × glycolate, at a net charge of +2", "ligand": {"name": "glycolate", "as_a_neutral_molecule": "C₂H₄O₃", "SMILES_without_its_movable_protons,_and_with_its_donors_numbered": "[O-:1]CC([O-:2])=[O:3]"}, "about": "An equilibrium in water at 25 °C and infinite dilution, of the sort that decides what wet etches, cleans and polishes dissolve and keep in solution. A complex here has one central atom, and is given in its lowest form found, with whatever number of bound waters that has. Ions and ligands are crossed to fill series, so many of these species would really precipitate, polymerise or react further, or form too slowly to be seen, and none of that is considered.", "series": ["Binding of C₂H₃O₃⁻, to give M(III) with 1 × glycolate, at a net charge of +2", "Binding of L, with a charge of −1, to give Al(III) with 1 × L, at a net charge of +2", "Binding of C₂H₃O₃⁻, to give Al(III) with n × glycolate, at a net charge of +3 − n"], "method": {"solvent": "There are two models of the water, both inside a continuum. The fuller one gives each solute 12 explicit outer waters, beyond any that are bound to its centre. The other has no outer waters. The continuum has no hydrogen bonds, and hydrates small or highly charged ions too weakly, so without outer waters a reaction that neutralises charge is often too favourable by many powers of ten.", "structures": "The learned potential OrbMol-v2, with a cheap continuum and corrections from DFT, searched the number of bound waters, the donors, the protons' places, the shape and the conformation. The lowest forms were then relaxed in B3LYP-D4 by PySCF, in C-PCM water with SMD's radii, with def2-SVP on H to F, def2-TZVP on heavier atoms (less the main groups' f functions), and diffuse functions on N, chalcogens and halogens. They were ranked by their free energy in ωB97M-V, the main method, less 8 kJ/mol for each bound water, which is our estimate of its gain from outer waters. The lowest was given outer waters, as were any close second and any likely form with one or two more bound waters, which may last only among outer ones. The lowest of those was then taken, by that method and the potential's vibrations, or by DFT's own where those were in doubt. It's used in every method. The model with no outer waters uses the form from which that cluster was begun, which needn't be its own lowest. Except under its clusters, a species is described below as it is with no outer waters.", "outer_waters": "The learned potential searched about 250 arrangements of the outer waters on that form, and B3LYP-D4 relaxed the whole of the likeliest cluster in which the solute keeps its protons and ligands. Its vibrations are from one-sided differences of DFT's forces, less the potential's estimate of their anharmonic error. A solute X has the chemical potential of X(H₂O)₁₂, less that of (H₂O)₁₂ at a twelfth of the liquid's concentration. One minimum so stands for the liquid's many arrangements. Bound waters may come off as it relaxes, which leaves more than 12 outer ones, and those further ones are subtracted at water's own chemical potential. The solute's conformation isn't searched again among the waters, so it may keep an inner hydrogen bond that they would really open. A free ligand, or an ion with only water's ligands, usually has the mean of two or three independent searches. Any CCSD(T) value with outer waters is ωB97M-V's, plus what CCSD(T) changes in the reaction without them, in which each proton is for this counted as H₃O⁺ less H₂O. There is none if a species has another form among the waters.", "free_energies": "All methods share the terms for nuclear motion: a rigid rotor with B3LYP-D4's unscaled harmonic vibrations, from differences of its forces, with Grimme's free-rotor entropy for modes under about 100 cm⁻¹. Small imaginary wavenumbers, which waters' nearly free turns often give, count as real. The terms include the spin's multiplicity and the symmetry number, which for a complex and its clusters is that of its donors on the nearest ideal polyhedron, halved if it's chiral and its ligand isn't. A linear complex has the whole molecule's, if that is larger. Other forms, conformers and orbital degeneracy aren't counted. Solutes are at 1 mol/L, and water is the pure liquid.", "energies": "Final energies are single points by PySCF, in the def2-TZVPD basis with density fitting, in SMD's continuum of water at 25 °C, with SMD18's radii for Br and I and at least 2 Å for each metal. Elements past Kr have def2's scalar-relativistic core potentials, and there is no other relativity, no spin–orbit coupling and no counterpoise correction. The second continuum is C-PCM, with 1.2 times the van der Waals radii (1.32 Å for H, and at least 2.4 Å for metals) and no surface tensions. The values in a vacuum are on the same structures. There most ions with two or more negative charges don't bind their last electrons, which only the basis holds in. CCSD(T) is a composite estimate of its basis limit in a vacuum, with ωB97M-V's solvation energy added: Hartree–Fock in quadruple zeta, MP2's correlation extrapolated from triple and quadruple zeta (both by PySCF), and Psi4's DLPNO-CCSD(T) less its local MP2 in triple zeta, with its normal cut-offs, but for a tight one on pairs and looser ones on triples. The bases are jun-cc-pV(n+d)Z for H, B to F and Al to Cl, cc-pwCVnZ for the d block, and aug-cc-pwCVnZ less its highest diffuse shell for the heavier p block, with core potentials from Cu on. The d block's outer cores and the heavier p block's d shells are correlated, and other cores are frozen. On 14 small reactions of ours, the local approximation was 0.014 eV (0.6% of their mean size) from canonical CCSD(T) on average, and at most 0.04 eV (3%), and bound every complex a little too weakly.", "water": "With outer waters, a water molecule's chemical potential is the step from (H₂O)₁₂ to (H₂O)₁₃, by the means of about 16 searches of each. Without them, it's that of one molecule in the continuum, at 55.34 mol/L.", "properties": "Charges, spins and Wiberg's bond orders are of ωB97M-V's orbitals in SMD, in intrinsic atomic orbitals that are built on the free atoms' Hartree–Fock orbitals. The frontier levels are that calculation's too, where the lowest empty one is often a diffuse state, and the dipole is about the centre of mass.", "tests": "Of 464 species that were searched again with twice the starts, 13 came out over 14 kJ/mol lower with outer waters, which is 2.5 powers of ten in a constant, and 13 as much higher. The largest fall was 25 kJ/mol. Of 925 searches of outer waters on ions that had several, 1 ended over 25 kJ/mol above their middle one, or the lower of two. Such a stray is left out, but wouldn't be noticed in a complex with a ligand, which nearly always has only one. In 189 reactions with no outer waters, ωB97M-V/def2-QZVPPD was 2.9 kJ/mol from the main method on average (4.2% of their free energies' mean size). In 189 reactions with no outer waters, ωB97M-V by Psi4 was 0.9 kJ/mol from the main method on average (1.3% of their free energies' mean size).", "runs": "The runs below include those on rival forms, whose warnings needn't apply to the forms that are used."}, "results": [{"model": "with 12 outer waters", "equation": "[Al(H₂O)₆]³⁺ + C₂H₃O₃⁻ ⇌ [Al(C₂H₃O₃)(H₂O)₄]²⁺ + 2 H₂O", "known_error": "Against 553 binding constants that were measured, or follow from measured constants, ωB97M-V's values with 12 outer waters were 2.5 powers of ten off on average (50% of their mean size), with a mean error of +1.8. The other methods' average misses were: PBE0-D3(BJ) 3.3, r²SCAN-D4 2.9, CCSD(T) 2.5 (on 131). Between like-charged cases that differ only in the ion or the ligand, the 2741 changes were off by 67% of their measured mean size, and 92% of the 1754 of a power of ten or more had the right sign. Within one oxidation state, the 2708 changes were off by 67% of their measured mean size, and 92% of the 1736 of a power of ten or more had the right sign. The check of ωB97M-V, whose marks were 2 powers of ten, 50% and 85%, was missed. For the 172 with a ligand that we class, like this one, as binding by two donors, the mean error was +2.3, with a standard deviation of 1.8. For the 51 with this case's charges, the mean error was +0.3, with a standard deviation of 2.1. For the 10 with this ion, the mean error was +3.8, with a standard deviation of 4.7. For the 6 with this ligand, the mean error was +3.6, with a standard deviation of 1.6.", "scatter": "Independent searches of one solute's outer waters scatter by about 6 kJ/mol, which here is a standard deviation of about 1.3 in the value.", "log₁₀ K of binding": {"ωB97M-V": 5.5, "PBE0-D3(BJ)": 7.1, "r²SCAN-D4": 5.9, "CCSD(T)": 6.6}, "agreement": "The 4 methods agree in sign, and span 1.6, or 29% of ωB97M-V's value. They share the structures and the model of the water, whose errors aren't in that spread."}, {"model": "with no outer waters", "equation": "[Al(H₂O)₆]³⁺ + C₂H₃O₃⁻ ⇌ [Al(C₂H₃O₃)(H₂O)₄]²⁺ + 2 H₂O", "known_error": "Against 553 binding constants that were measured, or follow from measured constants, ωB97M-V's values with no outer waters were 9.3 powers of ten off on average (185% of their mean size), with a mean error of +9.3. The other methods' average misses were: PBE0-D3(BJ) 10.0, r²SCAN-D4 10.1, LC-ωPBE-D3(BJ) 10.4, CCSD(T) 9.1 (on 188). Between like-charged cases that differ only in the ion or the ligand, the 2741 changes were off by 121% of their measured mean size, and 93% of the 1754 of a power of ten or more had the right sign. Within one oxidation state, the 2708 changes were off by 120% of their measured mean size, and 93% of the 1736 of a power of ten or more had the right sign. The check of ωB97M-V, whose marks were 2 powers of ten, 50% and 85%, was missed. For the 172 with a ligand that we class, like this one, as binding by two donors, the mean error was +9.8, with a standard deviation of 4.6. For the 51 with this case's charges, the mean error was +10.5, with a standard deviation of 5.4. For the 10 with this ion, the mean error was +20.4, with a standard deviation of 11.9. For the 6 with this ligand, the mean error was +5.4, with a standard deviation of 1.6.", "log₁₀ K of binding": {"ωB97M-V": 11.8, "PBE0-D3(BJ)": 11.6, "r²SCAN-D4": 11.0, "LC-ωPBE-D3(BJ)": 12.3, "CCSD(T)": 12.9}, "agreement": "The 5 methods agree in sign, and span 1.9, or 16% of ωB97M-V's value. They share the structures and the model of the water, whose errors aren't in that spread.", "in_another_continuum": {"ωB97M-V in C-PCM": 17.2}}], "free_energy's_parts_kJ_per_mol": {"ωB97M-V energy in a vacuum": -1155.9, "ωB97M-V SMD solvation": 1107.3, "B3LYP-D4 nuclear motion, with spin and symmetry": -18.6, "total with no outer waters": -67.2, "ωB97M-V change to the model with outer waters": 36.0, "total with 12 outer waters": -31.2}, "species": [{"species": "[Al(H₂O)₆]³⁺", "spin": "singlet", "coordination_number": 6, "shape": "octahedral", "bonds_to_the_centre": [{"donor": "H₂O", "B3LYP-D4_lengths_Å": [1.901, 1.901, 1.902, 1.902, 1.902, 1.903], "ωB97M-V_bond_orders": [0.38, 0.38, 0.38, 0.38, 0.37, 0.38]}], "ωB97M-V_charges_e": {"Al": 1.6, "H₂O, on average": 0.23}, "most_positive_proton": {"on": "O", "ωB97M-V_charge_e": 0.462, "B3LYP-D4_bond_length_Å": 0.973}, "ωB97M-V_levels_eV": {"highest filled": -13.354, "lowest empty": 0.156}, "ωB97M-V_dipole_D": 2.11, "ωB97M-V_SMD_solvation_energy_kJ_per_mol": -1971.8, "CCSD_T1_diagnostic": 0.008, "B3LYP-D4_zero_point_energy_kJ_per_mol": 400.5, "B3LYP-D4_symmetric_stretch_of_the_bonds_to_the_centre_cm⁻¹": 475, "symmetry_number": 24, "searched": {"relaxations by the learned potential": 264, "constitutions ranked by DFT": 7, "forms that DFT began to relax": 2}, "its_clusters_with_outer_waters": [{"hydrogen_bonds_given_to_the_outer_waters": 12, "hydrogen_bonds_taken_from_them": 1, "ωB97M-V_charge_on_them_e": 1.05, "B3LYP-D4_bonds_to_the_centre_Å": {"H₂O": [1.897, 1.899, 1.904, 1.906, 1.91, 1.936]}, "ωB97M-V_chemical_potential_less_that_with_no_outer_waters_kJ_per_mol": -100.9}, {"hydrogen_bonds_given_to_the_outer_waters": 12, "hydrogen_bonds_taken_from_them": 1, "ωB97M-V_charge_on_them_e": 1.06, "B3LYP-D4_bonds_to_the_centre_Å": {"H₂O": [1.897, 1.903, 1.908, 1.912, 1.913, 1.917]}, "ωB97M-V_chemical_potential_less_that_with_no_outer_waters_kJ_per_mol": -102.1}, {"hydrogen_bonds_given_to_the_outer_waters": 12, "hydrogen_bonds_taken_from_them": 1, "ωB97M-V_charge_on_them_e": 1.04, "B3LYP-D4_bonds_to_the_centre_Å": {"H₂O": [1.903, 1.906, 1.907, 1.907, 1.916, 1.925]}, "ωB97M-V_chemical_potential_less_that_with_no_outer_waters_kJ_per_mol": -100.4}]}, {"species": "C₂H₃O₃⁻", "spin": "singlet", "the_ligands'_movable_protons_are_on": {"alcohol O": 1}, "most_positive_proton": {"on": "O", "ωB97M-V_charge_e": 0.384, "B3LYP-D4_bond_length_Å": 0.979}, "ωB97M-V_most_negative_donor's_charge_e": -0.77, "ωB97M-V_levels_eV": {"highest filled": -9.663, "lowest empty": 1.121}, "ωB97M-V_dipole_D": 4.49, "ωB97M-V_SMD_solvation_energy_kJ_per_mol": -275.6, "CCSD_T1_diagnostic": 0.0161, "B3LYP-D4_zero_point_energy_kJ_per_mol": 140.9, "symmetry_number": 1, "searched": {"relaxations by the learned potential": 132, "constitutions ranked by DFT": 2, "forms that DFT began to relax": 1}, "its_clusters_with_outer_waters": [{"hydrogen_bonds_given_to_the_outer_waters": 0, "hydrogen_bonds_taken_from_them": 6, "ωB97M-V_charge_on_them_e": -0.37, "ωB97M-V_chemical_potential_less_that_with_no_outer_waters_kJ_per_mol": -4.8}, {"hydrogen_bonds_given_to_the_outer_waters": 1, "hydrogen_bonds_taken_from_them": 5, "ωB97M-V_charge_on_them_e": -0.29, "ωB97M-V_chemical_potential_less_that_with_no_outer_waters_kJ_per_mol": 5.3}, {"hydrogen_bonds_given_to_the_outer_waters": 1, "hydrogen_bonds_taken_from_them": 6, "ωB97M-V_charge_on_them_e": -0.34, "ωB97M-V_chemical_potential_less_that_with_no_outer_waters_kJ_per_mol": 8.6}]}, {"species": "[Al(C₂H₃O₃)(H₂O)₄]²⁺", "spin": "singlet", "coordination_number": 6, "shape": "octahedral", "opposite_each_other": ["H₂O and H₂O", "H₂O and alcohol OH of C₂H₃O₃", "H₂O and carboxyl O of C₂H₃O₃"], "bonds_to_the_centre": [{"donor": "carboxyl O of C₂H₃O₃", "B3LYP-D4_lengths_Å": [1.843], "ωB97M-V_bond_orders": [0.44]}, {"donor": "alcohol OH of C₂H₃O₃", "B3LYP-D4_lengths_Å": [1.911], "ωB97M-V_bond_orders": [0.36]}, {"donor": "H₂O", "B3LYP-D4_lengths_Å": [1.892, 1.907, 1.932, 1.935], "ωB97M-V_bond_orders": [0.38, 0.37, 0.36, 0.36]}], "ωB97M-V_charges_e": {"Al": 1.55, "C₂H₃O₃": -0.46, "H₂O, on average": 0.23}, "the_ligands'_movable_protons_are_on": {"alcohol O, bound to the centre": 1}, "most_positive_proton": {"on": "O", "ωB97M-V_charge_e": 0.463, "B3LYP-D4_bond_length_Å": 0.973}, "ωB97M-V_levels_eV": {"highest filled": -10.762, "lowest empty": 0.295}, "ωB97M-V_dipole_D": 22.99, "ωB97M-V_SMD_solvation_energy_kJ_per_mol": -1078.5, "CCSD_T1_diagnostic": 0.012, "B3LYP-D4_zero_point_energy_kJ_per_mol": 417.8, "symmetry_number": 1, "searched": {"relaxations by the learned potential": 176, "constitutions ranked by DFT": 26, "forms that DFT began to relax": 9}, "other_forms": [{"form": "[Al(C₂H₃O₃)(H₂O)₅]²⁺", "spin": "singlet", "shape": "octahedral", "donors": {"carboxyl O of C₂H₃O₃": 1, "H₂O": 5}, "the_ligands'_movable_protons_are_on": {"alcohol O": 1}, "free_energy_above_it_with_no_outer_waters_kJ_per_mol": {"ωB97M-V": 25.9, "PBE0-D3(BJ)": 24.2, "r²SCAN-D4": 21.3, "LC-ωPBE-D3(BJ)": 30.1}}], "B3LYP-D4_harmonic_wavenumbers_cm⁻¹": "53 86 108 120 137 159 170 179 200 205 225 240 246 261 282 297 316 329 340 356 386 402 467 510 528 540 582 594 710 726 746 753 755 941 1017 1036 1204 1235 1344 1403 1442 1597 1598 1603 1610 1713 3087 3158 3724 3726 3728 3732 3754 3794 3799 3799 3799", "B3LYP-D4_atoms_Å": "Al 0.000 0.000 0.000; O -1.027 -0.375 -1.568; C -0.922 0.569 -2.649; C 0.094 1.614 -2.206; O 0.572 1.428 -1.014; O 0.403 2.540 -2.948; H -0.572 0.062 -3.560; H -1.896 1.045 -2.832; O -0.675 -1.519 0.936; O 1.427 -1.133 -0.640; O 1.105 0.506 1.450; O -1.469 1.009 0.752; H -1.545 1.138 1.714; H -0.400 -2.426 0.717; H 2.054 -1.548 -0.022; H 0.948 0.178 2.353; H -2.369 0.891 0.403; H -1.719 -1.047 -1.689; H 1.256 -1.772 -1.353; H -1.585 -1.553 1.277; H 1.460 1.410 1.516", "its_clusters_with_outer_waters": [{"hydrogen_bonds_given_to_the_outer_waters": 9, "hydrogen_bonds_taken_from_them": 2, "ωB97M-V_charge_on_them_e": 0.76, "B3LYP-D4_bonds_to_the_centre_Å": {"carboxyl O of C₂H₃O₃": [1.87], "alcohol OH of C₂H₃O₃": [1.92], "H₂O": [1.877, 1.902, 1.915, 1.955]}, "ωB97M-V_chemical_potential_less_that_with_no_outer_waters_kJ_per_mol": -80.2}], "the_first_cluster's_B3LYP-D4_atoms_Å": "Al 0.000 0.000 0.000; O -1.210 0.056 -1.489; C -0.929 1.031 -2.490; C 0.324 1.777 -2.056; O 0.868 1.336 -0.979; O 0.758 2.733 -2.711; H -0.746 0.548 -3.463; H -1.765 1.741 -2.594; O -0.971 -1.272 0.981; O 0.988 -1.403 -0.850; O 1.337 0.172 1.342; O -1.124 1.360 0.841; H -0.732 1.948 1.548; H -0.934 -2.262 0.832; H 1.665 -1.870 -0.288; H 0.997 0.120 2.287; H -2.007 1.058 1.145; H -1.852 -0.678 -1.806; H 0.480 -2.095 -1.355; H -1.876 -1.017 1.307; H 1.860 1.022 1.297; O 2.816 -2.289 0.876; H 2.574 -1.501 1.397; H 2.554 -3.044 1.427; O -3.690 -4.288 0.905; H -2.710 -4.213 0.826; H -3.861 -4.375 1.856; O 0.431 0.337 3.815; H -0.410 -0.125 3.954; H 0.188 1.277 3.668; O -4.506 -1.952 -0.165; H -5.458 -1.965 -0.347; H -4.292 -2.830 0.256; O 0.111 2.845 2.674; H -0.182 3.742 2.894; H 1.003 2.931 2.255; O -0.518 -3.271 -2.048; H -0.260 -3.794 -2.822; H -1.382 -2.838 -2.261; O -3.326 -0.196 1.534; H -3.730 -0.242 2.413; H -3.889 -0.754 0.937; O 2.499 2.584 1.354; H 2.577 3.075 0.493; H 3.336 2.722 1.823; O -2.778 -1.793 -2.260; H -3.476 -1.883 -1.562; H -3.235 -1.580 -3.112; O -0.982 -3.870 0.540; H -0.312 -4.412 0.983; H -0.752 -3.869 -0.423; O -4.007 -1.190 -4.614; H -3.610 -1.650 -5.371; H -3.928 -0.248 -4.835; O 2.599 3.981 -0.989; H 3.474 4.001 -1.406; H 2.009 3.550 -1.653"}], "run_times": ["a search by a learned potential (OrbMol-v2, with a cheap continuum), with single points by B3LYP-D4 in C-PCM water in PySCF, 3 runs (3 to 22 atoms): 18 to 154 s each on 8 vCPUs (AMD EPYC).", "relaxation of the likeliest forms by B3LYP-D4 in C-PCM water, in PySCF, 3 runs (19 to 24 atoms): 129 to 654 s each on 8 vCPUs (AMD EPYC).", "a search by a learned potential (OrbMol-v2, with a cheap continuum), with single points and forces by B3LYP-D4 in C-PCM water in PySCF, 2 runs (22 to 24 atoms): 209 to 586 s each on 8 vCPUs (AMD EPYC, Intel Xeon).", "relaxation of the likeliest forms by B3LYP-D4 in C-PCM water, in PySCF, 2 runs (3 to 8 atoms): 17 to 38 s each on 4 vCPUs (AMD EPYC).", "vibrations by B3LYP-D4 in C-PCM water, in PySCF, 2 runs (3 to 8 atoms): 5 to 54 s each on 4 vCPUs (AMD EPYC, Intel Xeon).", "def2-TZVPD single points in PySCF, in four functionals in SMD water, and in ωB97M-V also in C-PCM and a vacuum, 9 runs (3 to 24 atoms): 11 to 679 s each on 4 vCPUs (AMD EPYC).", "vibrations by B3LYP-D4 in C-PCM water, in PySCF, 4 runs (19 to 24 atoms): 289 to 664 s each on 16 vCPUs (AMD EPYC, Intel Xeon).", "a search of outer waters by a learned potential (OrbMol-v2, with a cheap continuum), 7 runs (44 to 57 atoms): 566 to 1,584 s each on 32 vCPUs (AMD EPYC).", "relaxation with outer waters by B3LYP-D4 in C-PCM water, in PySCF, 7 runs (44 to 57 atoms): 352 to 1,426 s each on 16 vCPUs (AMD EPYC).", "vibrations with outer waters by B3LYP-D4 in C-PCM water, in PySCF, 11 runs (44 to 57 atoms): 1,260 to 2,575 s each on 32 vCPUs (AMD EPYC, Intel Xeon).", "def2-TZVPD single points in PySCF, in three functionals in SMD water, 6 runs (44 to 55 atoms): 666 to 2,255 s each on 16 vCPUs (AMD EPYC).", "def2-TZVPD single points in PySCF, in three functionals in SMD water (57 atoms): 714 s on 32 vCPUs (AMD EPYC)."]}